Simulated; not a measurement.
{"formula": "Zr2Rh3In2", "space_group": "R-3m", "property": "relaxed structure and formation energy", "method": {"name": "r²SCAN", "program": "dft", "known_error": "On alloys and other crystals with few anions or none in our tests, it missed measured formation enthalpies by 0.05 eV per atom and volumes by 1.5% on average. Its competing phases and elements may have used any of our builds. Put on one zero, their energies agreed within 0.13 meV per atom in nine of ten, but about one magnetic run in fifty ended in another state."}, "notes": ["A learned potential took the relaxation's first steps, and DFT finished it. No distortion of lower symmetry was looked for, except any that an order of spins or orbitals brings, so the crystal may be unstable against one.", "The hull is built from a list of measured and predicted phases of these elements, in the same method. Most of those were relaxed by a learned potential and then loosely by DFT, which in a few left the potential's cell as it was.", "In our tests the cohesive energies of 22 transition metals missed by 0.4 eV per atom on average, and a compound carries its elements' errors in proportion.", "The states at the Fermi level are averaged over about 0.1 eV.", "A label such as Rh1 counts that element's sites, in the structure's order.", "The formation energy is relative to ω-Zr (lower in r²SCAN than its usual form), fcc Rh and tetragonal In.", "Our list of phases has no other structure of this formula, so none was compared."], "values": {"formation_energy_eV_per_atom": -0.77, "energy_above_hull_meV_per_atom": 36, "cohesive_energy_eV_per_atom": 5.41, "band_gap_eV": 0.0, "states_at_fermi_level_per_eV_per_atom": 0.29, "unenhanced_sommerfeld_coefficient_mJ_per_K2_per_mol_of_atoms": 0.68, "density_g_per_cm3": 9.09, "volume_Å3_per_atom": 18.82, "magnetic_order": "none", "dimensions_of_bonding": 3, "is_polar": false, "nearest_neighbours_Å": {"Zr–Rh": 2.68, "Rh–In": 2.76}, "neighbours": {"Zr": "7 Rh (1 at 2.68, 3 at 2.71 and 3 at 2.86 Å), 3 In at 3.18 Å and 3 Zr at 3.39 Å", "Rh1": "2 In at 2.81 Å, 6 Zr at 2.86 Å and 6 Rh at 3.11 Å", "Rh2": "4 Zr (1 at 2.68 and 3 at 2.71 Å), 4 In (1 at 2.76 and 3 at 2.91 Å) and 3 Rh at 3.11 Å", "In": "5 Rh (1 at 2.76, 1 at 2.81 and 3 at 2.91 Å), 3 In at 3.09 Å and 3 Zr at 3.18 Å"}, "lowest_mixture_of_other_formulas": [{"formula": "Rh2ZrIn", "space_group": "I4/mmm", "share_of_atoms": 0.714, "formation_energy_eV_per_atom": -0.85, "structure_is_from": "OQMD"}, {"formula": "Zr3Rh2In3", "space_group": "P-62m", "share_of_atoms": 0.286, "formation_energy_eV_per_atom": -0.697, "structure_is_by_analogy": true}], "energy_above_that_mixture_meV_per_atom": 36}, "structure": {"cell": {"a": 4.597, "c": 21.598}, "sites": [["Zr", "6c", 0, 0, 0.3823], ["Rh", "3a", 0, 0, 0], ["Rh", "6c", 0, 0, 0.258], ["In", "6c", 0, 0, 0.1301]], "relaxed_in": "r²SCAN", "before_relaxation": {"source": "a calculated one from the Alexandria database", "space_group": "R-3m", "cell": {"a": 4.632, "c": 21.761}, "sites": [["Zr", "6c", 0, 0, 0.3823], ["Rh", "3a", 0, 0, 0], ["Rh", "6c", 0, 0, 0.258], ["In", "6c", 0, 0, 0.13]]}}, "notes_on_the_results": {"notes": ["No lower state came from starting with parallel or opposed spins."]}, "run_times": {"relaxation_and_ground_state": ["The learned potential PET-MAD, first guess at the structure, which DFT may not use (7 atoms): 14 s on 4 vCPUs (AMD EPYC).", "r²SCAN single point, 7 runs: from 7 s (7 atoms, 256 k-points, light settings) to 31 s (14 atoms, 128 k-points, spin-polarised, light settings) on 4 vCPUs (Intel Xeon), summing to 2.1 min.", "r²SCAN single point, 2 runs (14 atoms, 128 k-points, spin-polarised, light settings): 6 to 17 s each on 16 vCPUs.", "r²SCAN relaxation (7 atoms, 320 k-points, 5 steps): 20 s on 4 vCPUs (Intel Xeon).", "r²SCAN single point with band energies (7 atoms, 392 k-points, bands at 168 k-points): 26 s on 4 vCPUs (Intel Xeon).", "Together these used 18 vCPU-minutes."]}}